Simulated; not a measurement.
{"formula": "CoMoSeO6", "space_group": "P2_12_12", "property": "electric field gradients and quadrupole couplings", "method": {"name": "r²SCAN+U+rVV10 (U = 2.3 eV on Co and 2.7 eV on Mo)", "program": "dft", "known_error": "In our tests on 74 crystals, none a known magnet or with a U, 83 quadrupole couplings lay typically 10% from the measured ones, but small ones can be far off, and in four salts with nearly degenerate d orbitals Fe's Mössbauer splittings were mostly 1.6 to 3 times too large."}, "notes": ["The gradients are for atoms at rest. Vzz is the tensor's principal value of largest size. A coupling is the size of eQVzz/h, for the isotope's tabulated quadrupole moment Q (Stone, IAEA, INDC(NDS)-0833, 2021). A site's number counts its element's sites in the structure's order.", "The gradients are those of the magnetic state, whose order, uneven filling of the orbitals or slight distortion can give a site a gradient or an asymmetry that the structure's symmetry forbids. Where it makes a site's atoms differ, the largest is given. An NQR line leaves out the hyperfine field of that order, which would split it.", "The remaining notes are on the crystal's structure and ground state.", "In our tests on oxides, the gap in r²SCAN with a U missed measured ones by 0.5 eV on average, and was about as often too wide as too narrow.", "r²SCAN+U+rVV10 can choose the wrong magnetic order, or give one to a crystal that really has none."], "caution": "The crystal's structure or ground state is in some doubt; see the notes after the results.", "values": {"sites": {"Co": {"Vzz_1e21_V_per_m2": -6.52, "asymmetry": 0.48, "Vzz_axis": "at 35° to its shortest bond (to O)", "isotope": "59Co", "quadrupole_coupling_size_MHz": 66.2, "highest_NQR_line_MHz": 13.8}, "Mo": {"Vzz_1e21_V_per_m2": 7.91, "asymmetry": 0.38, "isotope": "95Mo", "quadrupole_coupling_size_MHz": 4.21, "highest_NQR_line_MHz": 1.23}, "Se": {"Vzz_1e21_V_per_m2": -36.4, "asymmetry": 0.55}, "O1": {"Vzz_1e21_V_per_m2": -2.0, "asymmetry": 0.53, "isotope": "17O", "quadrupole_coupling_size_MHz": 1.24, "highest_NQR_line_MHz": 0.354}, "O2": {"Vzz_1e21_V_per_m2": 14.1, "asymmetry": 0.29, "isotope": "17O", "quadrupole_coupling_size_MHz": 8.74, "highest_NQR_line_MHz": 2.58}, "O3": {"Vzz_1e21_V_per_m2": 8.07, "asymmetry": 0.74, "isotope": "17O", "quadrupole_coupling_size_MHz": 5.0, "highest_NQR_line_MHz": 1.38}}}, "structure": {"cell": {"a": 4.942, "b": 5.094, "c": 8.712}, "sites": [["Co", "2a", 0, 0, 0.0267], ["Mo", "2b", 0, 0.5, 0.6807], ["Se", "2b", 0, 0.5, 0.2333], ["O", "4c", 0.1692, 0.2853, 0.5661], ["O", "4c", 0.2075, 0.6721, 0.1095], ["O", "4c", 0.2469, 0.1921, 0.2047]], "relaxed_in": "r²SCAN+U+rVV10 (U = 2.3 eV on Co and 2.7 eV on Mo)", "starting_structure": "a calculated one from the Open Quantum Materials Database"}, "ground_state": {"method": "r²SCAN+U+rVV10", "program": "dft", "energy_above_hull_meV_per_atom": 45, "magnetic_order": "antiferromagnetic"}, "notes_on_the_results": {"notes": ["By Löwdin's projections, Co's d orbitals hold 7.21 electrons, and dxy + dx²−y² − (dxz + dyz)/2 − dz² is −0.21, with z along the axis of Vzz. These counts move charge from anions to cations, so they compare only between sites with like neighbours, and to about 0.03 electron. A positive imbalance makes Vzz more positive, but uneven p orbitals, which aren't counted, often outweigh it.", "The remaining notes are on the crystal's structure and ground state.", "The electrons with a U may settle in several states, and this is the lowest that a search found in this cell."]}, "run_times": {"this_property": ["r²SCAN+U+rVV10 single point with electric field gradients (18 atoms, 180 k-points, spin-polarised): 60 s on 16 vCPUs (AMD EPYC).", "r²SCAN+U+rVV10 single point (18 atoms, 180 k-points, spin-polarised): 76 s on 16 vCPUs (AMD EPYC).", "Together these used 36 vCPU-minutes."]}}